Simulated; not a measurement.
{"formula": "Rb3Bi3US8", "space_group": "R-3m", "property": "effective masses", "method": {"name": "r²SCAN+rVV10 without spin–orbit coupling or phonons, as the bare bands' conductivity masses, averaged over each edge's carriers at 300 K", "program": "The DFT code and BoltzTraP2 26.3.1"}, "notes": ["A carrier's mass is the harmonic mean over directions.", "The distance to the next band is the least at one k-point, among the states within 0.1 eV of the edge.", "The masses are averaged over magnetic domains.", "The moments are held in their order, which a real crystal may have lost at 300 K. Another order, even of nearly the same energy, can halve or double a heavy mass.", "Values are capped at 50 mₑ. A heavier mass is only rough, and the interpolation's noise can make it far too light.", "In reality an actinide's 5f bands are much changed by spin–orbit coupling and by correlation, which are left out, so the figures for any edge that is made of them are only a rough guide.", "The remaining notes are on the crystal's structure and ground state.", "A partly filled 5f shell has several states in r²SCAN, and a calculation can end in one that is up to 0.1 eV per atom above the lowest, with another gap and another ranking of the magnetic orders.", "The ground state's moments on uranium are the spins alone, without the orbital moments that spin–orbit coupling brings. The real moments on uranium, and their order, may be quite different, or they may vanish.", "r²SCAN puts the filled 5f levels of uranium too high and the empty ones too low, so the real gap may be much wider than r²SCAN's.", "The ground state's band edges weren't searched for again with spin–orbit coupling, so its gap with that may be too wide. The ground state's two gaps alone don't show whether spin–orbit coupling has inverted the bands.", "With spin–orbit coupling a gap in r²SCAN+rVV10 is usually too narrow, unless the bands are inverted, so it needn't be nearer the real one than the gap without.", "r²SCAN+rVV10 can choose the wrong magnetic order, or give one to a crystal that really has none."], "caution": "Some of these results are doubtful; see the notes after them.", "values": {"electron_mass_mₑ": 7.7, "electron_masses_by_direction_mₑ": {"in the ab plane": 6.1, "along c": 16}, "electron_density_of_states_mass_mₑ": 4.5, "effective_density_of_conduction_states_at_300_K_per_cm3": 2.4e+20, "distance_to_the_next_conduction_band_of_its_spin_eV": 0.0, "hole_mass_mₑ": 19, "hole_masses_by_direction_mₑ": {"in the ab plane": 13, "along c": "over 50"}, "hole_density_of_states_mass_mₑ": 9.1, "effective_density_of_valence_states_at_300_K_per_cm3": 6.9e+20, "distance_to_the_next_valence_band_of_its_spin_eV": 0.01}, "structure": {"cell": {"a": 8.178, "c": 23.296}, "sites": [["Rb", "9d", 0.5, 0, 0.5], ["Bi", "9e", 0.5, 0, 0], ["U", "3a", 0, 0, 0], ["S", "6c", 0, 0, 0.2659], ["S", "18h", 0.1609, 0.8391, 0.0645]], "relaxed_in": "r²SCAN+rVV10", "starting_structure": "a calculated one from the Alexandria database"}, "ground_state": {"method": "r²SCAN+rVV10", "program": "dft", "energy_above_hull_meV_per_atom": 3, "magnetic_order": "antiferromagnetic"}, "notes_on_the_results": {"notes": ["Spin–orbit coupling, which is left out, takes much of r²SCAN+rVV10's gap, so the real masses may be far from these, and even several times lighter.", "Holes: 13.1 mₑ in the ab plane and 320 along c, with a harmonic mean of 19.3. Their density-of-states mass, with all bands and valleys, is 9.09 mₑ. At the edge's own wavevector, the next band of its spin lies 0.06 eV lower. Among the states within 0.1 eV of the edge, that vertical distance falls to about 0.01 eV.", "The gap of these bands, 1.02 eV, is well under HSE06's, 2.22, so their edges may be other states than the real ones, or have other shapes.", "The magnetic cell is twice as large as the crystal's primitive cell. That folds the bands, so the next band can be the same one, brought from another wavevector.", "The remaining notes are on the crystal's structure and ground state.", "In its magnetic order, a distortion strains the crystal by up to 0.2%, which is averaged out in the structure that is given."], "on_the_method": {"known_error": "We have no test on magnets or on bands as narrow as its electrons' and holes', whose masses depend strongly on the functional, and whose real carriers often hop as small polarons."}}, "run_times": {"this_property": ["r²SCAN+rVV10 single point with band energies, 5 runs (30 atoms, 48 k-points, spin-polarised): from 2.2 min (bands at 22 k-points) to 8.2 min (bands at 131 k-points) on 16 vCPUs (Intel Xeon), summing to 30 min.", "BoltzTraP2, band interpolation and Boltzmann transport (30 atoms, 14 bands, 262 irreducible k-points): 3 s on 4 vCPUs (AMD EPYC).", "Together these used 7.9 vCPU-hours."]}}